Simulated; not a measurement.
{"material": "amorphous In₀.₇Ti₀.₃O₁.₆₅ on GaN", "family": "amorphous insulators on GaN and silicon carbide", "design": {"channel": "GaN", "host": "In", "guest": "Ti", "share": 0.3, "nitrogen": 0}, "what": "one periodic stack of amorphous In₀.₇Ti₀.₃O₁.₆₅ and GaN(0001), with two interfaces", "formula": "Ga120In30Ti13H18N120O80", "method": "Quenched from the melt with the learned potential PET-MAD, and partly relaxed in r²SCAN with the channel's inner planes held. The barriers use this stack's line-up, HSE06 edges for the channel, and dielectric-dependent PBE0 edges for the vibrating glass. The channel is two mirrored halves, whose backs are capped with hydrogen and face each other across a gap.", "check_against_measurements": {"summary": "Barriers for holes were compared with 18 photoemission values from three groups, mostly of simple oxides on GaN. A change of insulator within one group's values was 0.63 eV off, against 1.03 eV for predicting no change, but among the metal oxides alone it was hardly better than predicting no change. Barriers for electrons failed the same check (1.6 eV off, no better than no change), and oxynitrides, the interface's own dipole and the other properties are unchecked.", "properties": {"barrier for holes": {"bar": "missed, with an error in a change of 0.63 eV, where 0.5 was allowed and predicting no change gives 1.03", "least_change_taken_as_resolved": "0.65 eV"}}, "failed": {"barrier for electrons": "an error in a change of 1.63 eV, against a bar of 0.50 and 1.60 for predicting no change"}}, "known_limit": "Against 12 measured cases on GaN and SiC, ten of this method's conduction edges were within about 0.8 eV, as often high as low. MgO's was about 3 eV too low, and that of an oxide of Al and Ti 1.5 eV too high. So a change in the barrier for electrons between insulators was no better than predicting none.", "caveats": ["By our own rule, a cell is partly crystallised if its cations' strongest Bragg peak is over half a perfect crystal's. Glassy ones have 0.15 to 0.4 of it, and some lie between.", "The hybrid's gaps of these glasses can miss those of real films by about 2 eV either way. Silica's is 9.9 eV against a measured 8.9 (Afanas'ev and Stesmans, 2000), and MgO's barriers on GaN are 2.3 eV for holes and 0.1 for electrons, against a measured 1.2 and 2.8 (Supardan and colleagues, 2019)."], "quench_ps": 14.1, "partly_crystallised": false, "strongest_bragg_peak_of_the_cations": 0.337, "barriers_ev": {"electrons": -0.556, "holes": 1.035}, "r2scan_gap_at_one_k_point_ev": 1.903, "largest_force_left_ev_angstrom": 0.042, "structure_from_learned_potential": {"lattice_angstrom": [[9.567, 5.524, 0.0], [-9.567, 5.524, 0.0], [0.0, 0.0, 46.941]], "sites_fractional": [["Ga", 0.0036, 0.5041, 0.5988], ["Ga", 0.1717, 0.8376, 0.5977], ["Ga", 0.0029, 0.0015, 0.5977], ["Ga", 0.1694, 0.3337, 0.5973], ["Ga", 0.3369, 0.6686, 0.5977], ["Ga", 0.3362, 0.1687, 0.5966], ["Ga", 0.5025, 0.501, 0.598], ["Ga", 0.6702, 0.835, 0.5989], ["Ga", 0.5061, 0.0044, 0.5977], ["Ga", 0.6719, 0.3374, 0.5972], ["Ga", 0.837, 0.6697, 0.5977], ["Ga", 0.8424, 0.17, 0.597], ["N", 0.1711, 0.6699, 0.5841], ["N", 0.3393, 0.0034, 0.584], ["N", 0.1674, 0.1665, 0.5834], ["N", 0.3364, 0.5013, 0.5843], ["N", 0.5044, 0.8359, 0.5847], ["N", 0.5047, 0.3364, 0.5837], ["N", 0.6688, 0.6678, 0.5844], ["N", 0.8351, 0.0, 0.5839], ["N", 0.6733, 0.1701, 0.5845], ["N", 0.838, 0.5041, 0.584], ["N", 0.0035, 0.8358, 0.5842], ["N", 0.0053, 0.3387, 0.5839], ["Ga", 0.1671, 0.6668, 0.5427], ["Ga", 0.334, 0.0002, 0.5425], ["Ga", 0.1663, 0.1665, 0.5423], ["Ga", 0.3338, 0.5002, 0.5426], ["Ga", 0.5008, 0.8336, 0.5429], ["Ga", 0.5009, 0.3342, 0.5424], ["Ga", 0.6669, 0.6668, 0.5428], ["Ga", 0.8333, 0.9996, 0.5426], ["Ga", 0.6675, 0.1671, 0.5427], ["Ga", 0.8344, 0.5008, 0.5426], ["Ga", 0.0005, 0.8337, 0.5426], ["Ga", 0.0009, 0.3346, 0.5425], ["N", 0.0, 0.5, 0.5288], ["N", 0.1667, 0.8333, 0.5288], ["N", 0.0, 0.0, 0.5288], ["N", 0.1667, 0.3333, 0.5288], ["N", 0.3333, 0.6667, 0.5288], ["N", 0.3333, 0.1667, 0.5288], ["N", 0.5, 0.5, 0.5288], ["N", 0.6667, 0.8333, 0.5288], ["N", 0.5, 0.0, 0.5288], ["N", 0.6667, 0.3333, 0.5288], ["N", 0.8333, 0.6667, 0.5288], ["N", 0.8333, 0.1667, 0.5288], ["Ga", 0.0, 0.5, 0.4871], ["Ga", 0.1667, 0.8333, 0.4871], ["Ga", 0.0, 0.0, 0.4871], ["Ga", 0.1667, 0.3333, 0.4871], ["Ga", 0.3333, 0.6667, 0.4871], ["Ga", 0.3333, 0.1667, 0.4871], ["Ga", 0.5, 0.5, 0.4871], ["Ga", 0.6667, 0.8333, 0.4871], ["Ga", 0.5, 0.0, 0.4871], ["Ga", 0.6667, 0.3333, 0.4871], ["Ga", 0.8333, 0.6667, 0.4871], ["Ga", 0.8333, 0.1667, 0.4871], ["N", 0.1667, 0.6667, 0.4734], ["N", 0.3333, 1.0, 0.4734], ["N", 0.1667, 0.1667, 0.4734], ["N", 0.3333, 0.5, 0.4734], ["N", 0.5, 0.8333, 0.4734], ["N", 0.5, 0.3333, 0.4734], ["N", 0.6667, 0.6667, 0.4734], ["N", 0.8333, 1.0, 0.4734], ["N", 0.6667, 0.1667, 0.4734], ["N", 0.8333, 0.5, 0.4734], ["N", 0.0, 0.8333, 0.4734], ["N", 1.0, 0.3333, 0.4734], ["Ga", 0.1667, 0.6667, 0.4317], ["Ga", 0.3333, 1.0, 0.4317], ["Ga", 0.1667, 0.1667, 0.4317], ["Ga", 0.3333, 0.5, 0.4317], ["Ga", 0.5, 0.8333, 0.4317], ["Ga", 0.5, 0.3333, 0.4317], ["Ga", 0.6667, 0.6667, 0.4317], ["Ga", 0.8333, 1.0, 0.4317], ["Ga", 0.6667, 0.1667, 0.4317], ["Ga", 0.8333, 0.5, 0.4317], ["Ga", 0.0, 0.8333, 0.4317], ["Ga", 1.0, 0.3333, 0.4317], ["N", 0.0, 0.5, 0.4181], ["N", 0.1667, 0.8333, 0.4181], ["N", 0.0, 0.0, 0.4181], ["N", 0.1667, 0.3333, 0.4181], ["N", 0.3333, 0.6667, 0.4181], ["N", 0.3333, 0.1667, 0.4181], ["N", 0.5, 0.5, 0.4181], ["N", 0.6667, 0.8333, 0.4181], ["N", 0.5, 0.0, 0.4181], ["N", 0.6667, 0.3333, 0.4181], ["N", 0.8333, 0.6667, 0.4181], ["N", 0.8333, 0.1667, 0.4181], ["Ga", 0.0, 0.5, 0.3764], ["Ga", 0.1667, 0.8333, 0.3764], ["Ga", 0.0, 0.0, 0.3764], ["Ga", 0.1667, 0.3333, 0.3764], ["Ga", 0.3333, 0.6667, 0.3764], ["Ga", 0.3333, 0.1667, 0.3764], ["Ga", 0.5, 0.5, 0.3764], ["Ga", 0.6667, 0.8333, 0.3764], ["Ga", 0.5, 0.0, 0.3764], ["Ga", 0.6667, 0.3333, 0.3764], ["Ga", 0.8333, 0.6667, 0.3764], ["Ga", 0.8333, 0.1667, 0.3764], ["N", 0.1667, 0.6667, 0.3628], ["N", 0.3333, 1.0, 0.3628], ["N", 0.1667, 0.1667, 0.3628], ["N", 0.3333, 0.5, 0.3628], ["N", 0.5, 0.8333, 0.3628], ["N", 0.5, 0.3333, 0.3628], ["N", 0.6667, 0.6667, 0.3628], ["N", 0.8333, 1.0, 0.3628], ["N", 0.6667, 0.1667, 0.3628], ["N", 0.8333, 0.5, 0.3628], ["N", 0.0, 0.8333, 0.3628], ["N", 1.0, 0.3333, 0.3628], ["H", 0.3333, 1.0, 0.341], ["H", 0.1667, 0.1667, 0.341], ["H", 0.3333, 0.5, 0.341], ["H", 0.5, 0.8333, 0.341], ["H", 0.6667, 0.6667, 0.341], ["H", 0.6667, 0.1667, 0.341], ["H", 0.8333, 0.5, 0.341], ["H", 0.0, 0.8333, 0.341], ["H", 1.0, 0.3333, 0.341], ["Ga", 0.0017, 0.5006, 0.9998], ["Ga", 0.1681, 0.8324, 0.0004], ["Ga", 0.0003, 0.9983, 0.0001], ["Ga", 0.1661, 0.3311, 0.9981], ["Ga", 0.3315, 0.6639, 0.0008], ["Ga", 0.3341, 0.1621, 0.9997], ["Ga", 0.4985, 0.4967, 0.999], ["Ga", 0.6676, 0.8293, 0.9996], ["Ga", 0.5003, 0.9979, 0.0007], ["Ga", 0.6658, 0.3283, 0.0001], ["Ga", 0.8333, 0.6647, 0.9997], ["Ga", 0.8303, 0.1633, 0.0001], ["N", 0.1665, 0.6657, 0.0144], ["N", 0.3341, 0.9972, 0.0145], ["N", 0.1681, 0.166, 0.013], ["N", 0.3316, 0.4962, 0.0132], ["N", 0.5003, 0.8304, 0.0136], ["N", 0.5002, 0.3312, 0.0133], ["N", 0.6658, 0.6619, 0.0135], ["N", 0.8329, 0.9981, 0.0136], ["N", 0.6663, 0.1638, 0.0143], ["N", 0.8324, 0.4972, 0.0133], ["N", 0.9998, 0.8314, 0.0136], ["N", 0.9993, 0.3313, 0.0127], ["Ga", 0.1667, 0.6667, 0.0554], ["Ga", 0.3335, 0.9998, 0.0555], ["Ga", 0.1672, 0.167, 0.0547], ["Ga", 0.3331, 0.4991, 0.0548], ["Ga", 0.5003, 0.833, 0.0551], ["Ga", 0.5001, 0.3333, 0.0548], ["Ga", 0.6665, 0.6659, 0.0549], ["Ga", 0.8331, 0.9996, 0.055], ["Ga", 0.6667, 0.1664, 0.0555], ["Ga", 0.8333, 0.4998, 0.0549], ["Ga", 1.0, 0.833, 0.0551], ["Ga", 0.0003, 0.3332, 0.0546], ["N", 0.0, 0.5, 0.069], ["N", 0.1667, 0.8333, 0.069], ["N", 0.0, 0.0, 0.069], ["N", 0.1667, 0.3333, 0.069], ["N", 0.3333, 0.6667, 0.069], ["N", 0.3333, 0.1667, 0.069], ["N", 0.5, 0.5, 0.069], ["N", 0.6667, 0.8333, 0.069], ["N", 0.5, 0.0, 0.069], ["N", 0.6667, 0.3333, 0.069], ["N", 0.8333, 0.6667, 0.069], ["N", 0.8333, 0.1667, 0.069], ["Ga", 0.0, 0.5, 0.1107], ["Ga", 0.1667, 0.8333, 0.1107], ["Ga", 0.0, 0.0, 0.1107], ["Ga", 0.1667, 0.3333, 0.1107], ["Ga", 0.3333, 0.6667, 0.1107], ["Ga", 0.3333, 0.1667, 0.1107], ["Ga", 0.5, 0.5, 0.1107], ["Ga", 0.6667, 0.8333, 0.1107], ["Ga", 0.5, 0.0, 0.1107], ["Ga", 0.6667, 0.3333, 0.1107], ["Ga", 0.8333, 0.6667, 0.1107], ["Ga", 0.8333, 0.1667, 0.1107], ["N", 0.1667, 0.6667, 0.1243], ["N", 0.3333, 1.0, 0.1243], ["N", 0.1667, 0.1667, 0.1243], ["N", 0.3333, 0.5, 0.1243], ["N", 0.5, 0.8333, 0.1243], ["N", 0.5, 0.3333, 0.1243], ["N", 0.6667, 0.6667, 0.1243], ["N", 0.8333, 1.0, 0.1243], ["N", 0.6667, 0.1667, 0.1243], ["N", 0.8333, 0.5, 0.1243], ["N", 0.0, 0.8333, 0.1243], ["N", 1.0, 0.3333, 0.1243], ["Ga", 0.1667, 0.6667, 0.166], ["Ga", 0.3333, 1.0, 0.166], ["Ga", 0.1667, 0.1667, 0.166], ["Ga", 0.3333, 0.5, 0.166], ["Ga", 0.5, 0.8333, 0.166], ["Ga", 0.5, 0.3333, 0.166], ["Ga", 0.6667, 0.6667, 0.166], ["Ga", 0.8333, 1.0, 0.166], ["Ga", 0.6667, 0.1667, 0.166], ["Ga", 0.8333, 0.5, 0.166], ["Ga", 0.0, 0.8333, 0.166], ["Ga", 1.0, 0.3333, 0.166], ["N", 0.0, 0.5, 0.1796], ["N", 0.1667, 0.8333, 0.1796], ["N", 0.0, 0.0, 0.1796], ["N", 0.1667, 0.3333, 0.1796], ["N", 0.3333, 0.6667, 0.1796], ["N", 0.3333, 0.1667, 0.1796], ["N", 0.5, 0.5, 0.1796], ["N", 0.6667, 0.8333, 0.1796], ["N", 0.5, 0.0, 0.1796], ["N", 0.6667, 0.3333, 0.1796], ["N", 0.8333, 0.6667, 0.1796], ["N", 0.8333, 0.1667, 0.1796], ["Ga", 0.0, 0.5, 0.2213], ["Ga", 0.1667, 0.8333, 0.2213], ["Ga", 0.0, 0.0, 0.2213], ["Ga", 0.1667, 0.3333, 0.2213], ["Ga", 0.3333, 0.6667, 0.2213], ["Ga", 0.3333, 0.1667, 0.2213], ["Ga", 0.5, 0.5, 0.2213], ["Ga", 0.6667, 0.8333, 0.2213], ["Ga", 0.5, 0.0, 0.2213], ["Ga", 0.6667, 0.3333, 0.2213], ["Ga", 0.8333, 0.6667, 0.2213], ["Ga", 0.8333, 0.1667, 0.2213], ["N", 0.1667, 0.6667, 0.2349], ["N", 0.3333, 1.0, 0.2349], ["N", 0.1667, 0.1667, 0.2349], ["N", 0.3333, 0.5, 0.2349], ["N", 0.5, 0.8333, 0.2349], ["N", 0.5, 0.3333, 0.2349], ["N", 0.6667, 0.6667, 0.2349], ["N", 0.8333, 1.0, 0.2349], ["N", 0.6667, 0.1667, 0.2349], ["N", 0.8333, 0.5, 0.2349], ["N", 0.0, 0.8333, 0.2349], ["N", 1.0, 0.3333, 0.2349], ["H", 0.3333, 1.0, 0.2567], ["H", 0.1667, 0.1667, 0.2567], ["H", 0.3333, 0.5, 0.2567], ["H", 0.5, 0.8333, 0.2567], ["H", 0.6667, 0.6667, 0.2567], ["H", 0.6667, 0.1667, 0.2567], ["H", 0.8333, 0.5, 0.2567], ["H", 0.0, 0.8333, 0.2567], ["H", 1.0, 0.3333, 0.2567], ["O", 0.3774, 0.9952, 0.7018], ["O", 0.8304, 0.5483, 0.6939], ["O", 0.5898, 0.146, 0.7981], ["O", 0.0071, 0.3296, 0.8512], ["O", 0.015, 0.532, 0.961], ["O", 0.2751, 0.9373, 0.8035], ["In", 0.4801, 0.1496, 0.8367], ["O", 0.9619, 0.038, 0.8335], ["O", 0.2757, 0.1494, 0.8459], ["O", 0.8381, 0.6681, 0.9601], ["In", 0.494, 0.3195, 0.9348], ["O", 0.0101, 0.8579, 0.7977], ["In", 0.9989, 0.1788, 0.7794], ["O", 0.0002, 0.1085, 0.8972], ["O", 0.5976, 0.3227, 0.7485], ["In", 0.5044, 0.2046, 0.7116], ["In", 0.3463, 0.8601, 0.6599], ["O", 0.6772, 0.822, 0.6383], ["In", 0.3172, 0.4773, 0.9308], ["In", 0.143, 0.4958, 0.8289], ["In", 0.5037, 0.8225, 0.9381], ["O", 0.5245, 0.9402, 0.7445], ["O", 0.9906, 0.4702, 0.742], ["O", 0.0486, 0.8944, 0.8596], ["Ti", 0.3877, 0.8504, 0.7205], ["O", 0.0122, 0.5207, 0.6377], ["O", 0.1671, 0.3257, 0.6368], ["O", 0.02, 0.3201, 0.6848], ["O", 0.3235, 0.473, 0.6821], ["In", 0.1651, 0.5096, 0.6628], ["O", 0.1719, 0.5305, 0.9133], ["Ti", 0.3374, 0.9946, 0.9358], ["O", 0.3333, 0.1951, 0.6347], ["O", 0.0235, 0.6747, 0.9147], ["O", 0.1549, 0.3246, 0.9585], ["O", 0.4977, 0.4966, 0.6381], ["In", 0.9827, 0.1553, 0.9389], ["O", 0.8402, 0.6765, 0.6375], ["In", 0.8388, 0.4934, 0.9363], ["In", 0.1998, 0.1438, 0.8871], ["O", 0.354, 0.145, 0.9614], ["O", 0.9522, 0.7591, 0.7447], ["O", 0.5102, 0.0002, 0.9611], ["In", 0.0062, 0.8459, 0.9363], ["O", 0.1793, 0.8504, 0.6366], ["Ti", 0.3355, 0.3142, 0.6597], ["O", 0.3174, 0.6574, 0.9615], ["O", 0.339, 0.5111, 0.8393], ["O", 0.1067, 0.3931, 0.7883], ["In", 0.0485, 0.7174, 0.8716], ["In", 0.3362, 0.3413, 0.8178], ["O", 0.9965, 0.9988, 0.961], ["In", 0.8892, 0.2784, 0.7208], ["Ti", 0.0082, 0.1687, 0.6619], ["In", 0.5025, 0.6679, 0.6656], ["O", 0.1782, 0.8442, 0.9611], ["O", 0.8433, 0.8041, 0.9074], ["In", 0.8666, 0.9212, 0.8714], ["O", 0.8648, 0.0209, 0.6815], ["In", 0.6746, 0.4974, 0.6607], ["O", 0.4823, 0.8232, 0.8074], ["O", 0.6714, 0.3142, 0.9607], ["In", 0.8179, 0.7856, 0.7766], ["Ti", 0.3155, 0.8179, 0.8208], ["O", 0.4634, 0.8025, 0.6903], ["In", 0.6666, 0.6619, 0.9316], ["Ti", 0.7066, 0.2957, 0.7756], ["Ti", 0.8322, 0.6908, 0.713], ["Ti", 0.214, 0.335, 0.7164], ["In", 0.5113, 0.4654, 0.752], ["O", 0.2339, 0.7408, 0.7439], ["O", 0.6853, 0.3424, 0.6365], ["O", 0.3356, 0.3195, 0.9092], ["Ti", 0.172, 0.6552, 0.9356], ["O", 0.6896, 0.6898, 0.6841], ["O", 0.4868, 0.4832, 0.9596], ["O", 0.4939, 0.3379, 0.682], ["O", 0.6993, 0.2147, 0.6988], ["O", 0.8161, 0.1553, 0.9602], ["O", 0.2627, 0.4983, 0.7366], ["In", 0.697, 0.1794, 0.6562], ["O", 0.4601, 0.5079, 0.7902], ["O", 0.3462, 0.3024, 0.7311], ["O", 0.0439, 0.222, 0.7354], ["O", 0.6869, 0.653, 0.7426], ["O", 0.1771, 0.2004, 0.6824], ["O", 0.3288, 0.8319, 0.9196], ["O", 0.5294, 0.3526, 0.8299], ["O", 0.3451, 0.674, 0.6374], ["O", 0.5187, 0.0143, 0.6375], ["O", 0.18, 0.6903, 0.6833], ["O", 0.6578, 0.8442, 0.8569], ["Ti", 0.1515, 0.5369, 0.7594], ["O", 0.9808, 0.0027, 0.6372], ["In", 0.8521, 0.3356, 0.8707], ["O", 0.1714, 0.1667, 0.7967], ["In", 0.1223, 0.7969, 0.7713], ["O", 0.4905, 0.6578, 0.9137], ["O", 0.7244, 0.6905, 0.8164], ["O", 0.1764, 0.6545, 0.7948], ["O", 0.662, 0.1765, 0.8578], ["O", 0.6581, 0.8101, 0.961], ["In", 0.5855, 0.9718, 0.8711], ["In", 0.5319, 0.6764, 0.8255], ["In", 0.0147, 0.6917, 0.662], ["O", 0.1984, 0.9907, 0.9134], ["O", 0.8101, 0.3062, 0.9142], ["O", 0.8023, 0.4513, 0.7948], ["O", 0.6552, 0.0064, 0.9129], ["O", 0.194, 0.6915, 0.8489], ["O", 0.5016, 0.1384, 0.9172], ["In", 0.7312, 0.5157, 0.8289], ["O", 0.9538, 0.8258, 0.6865], ["O", 0.8632, 0.1791, 0.6365], ["Ti", 0.0978, 0.0085, 0.8233], ["O", 0.4069, 0.946, 0.8515], ["In", 0.635, 0.9906, 0.781], ["Ti", 0.6709, 0.1559, 0.935], ["Ti", 0.8382, 0.8658, 0.6622], ["O", 0.8146, 0.9741, 0.7786], ["O", 0.801, 0.2052, 0.7627], ["O", 0.6692, 0.4847, 0.9153], ["O", 0.8695, 0.5305, 0.8595]]}, "structure_after_r2scan": {"lattice_angstrom": [[9.567, 5.524, 0.0], [-9.567, 5.524, 0.0], [0.0, 0.0, 46.941]], "sites_fractional": [["Ga", 0.0009, 0.5048, 0.5985], ["Ga", 0.1683, 0.8379, 0.5975], ["Ga", 0.0001, 0.0023, 0.5978], ["Ga", 0.1665, 0.3342, 0.5973], ["Ga", 0.3343, 0.6696, 0.5976], ["Ga", 0.3335, 0.17, 0.597], ["Ga", 0.4994, 0.5018, 0.5981], ["Ga", 0.6676, 0.8355, 0.5988], ["Ga", 0.5031, 0.0045, 0.5976], ["Ga", 0.669, 0.3382, 0.5972], ["Ga", 0.8338, 0.6698, 0.5977], ["Ga", 0.8396, 0.1708, 0.5969], ["N", 0.1687, 0.6705, 0.584], ["N", 0.3366, 0.0046, 0.5842], ["N", 0.1649, 0.1672, 0.5836], ["N", 0.3338, 0.502, 0.5844], ["N", 0.5022, 0.8366, 0.5846], ["N", 0.5018, 0.3371, 0.584], ["N", 0.6661, 0.6683, 0.5845], ["N", 0.8328, 0.0009, 0.584], ["N", 0.6707, 0.1707, 0.5845], ["N", 0.8353, 0.5045, 0.584], ["N", 0.0003, 0.8364, 0.5843], ["N", 0.0028, 0.3392, 0.5839], ["Ga", 0.1668, 0.6669, 0.5427], ["Ga", 0.3338, 0.0006, 0.5425], ["Ga", 0.1661, 0.1665, 0.5423], ["Ga", 0.3335, 0.5003, 0.5426], ["Ga", 0.5006, 0.8337, 0.5428], ["Ga", 0.5004, 0.3342, 0.5425], ["Ga", 0.6665, 0.6668, 0.5428], ["Ga", 0.833, 0.9997, 0.5425], ["Ga", 0.6672, 0.1672, 0.5426], ["Ga", 0.834, 0.5009, 0.5425], ["Ga", 1.0, 0.8338, 0.5426], ["Ga", 0.0007, 0.3347, 0.5425], ["N", 0.0, 0.5, 0.5288], ["N", 0.1667, 0.8333, 0.5288], ["N", 0.0, 0.0, 0.5288], ["N", 0.1667, 0.3333, 0.5288], ["N", 0.3333, 0.6667, 0.5288], ["N", 0.3333, 0.1667, 0.5288], ["N", 0.5, 0.5, 0.5288], ["N", 0.6667, 0.8333, 0.5288], ["N", 0.5, 0.0, 0.5288], ["N", 0.6667, 0.3333, 0.5288], ["N", 0.8333, 0.6667, 0.5288], ["N", 0.8333, 0.1667, 0.5288], ["Ga", 0.0, 0.5, 0.4871], ["Ga", 0.1667, 0.8333, 0.4871], ["Ga", 0.0, 0.0, 0.4871], ["Ga", 0.1667, 0.3333, 0.4871], ["Ga", 0.3333, 0.6667, 0.4871], ["Ga", 0.3333, 0.1667, 0.4871], ["Ga", 0.5, 0.5, 0.4871], ["Ga", 0.6667, 0.8333, 0.4871], ["Ga", 0.5, 0.0, 0.4871], ["Ga", 0.6667, 0.3333, 0.4871], ["Ga", 0.8333, 0.6667, 0.4871], ["Ga", 0.8333, 0.1667, 0.4871], ["N", 0.1667, 0.6667, 0.4734], ["N", 0.3333, 1.0, 0.4734], ["N", 0.1667, 0.1667, 0.4734], ["N", 0.3333, 0.5, 0.4734], ["N", 0.5, 0.8333, 0.4734], ["N", 0.5, 0.3333, 0.4734], ["N", 0.6667, 0.6667, 0.4734], ["N", 0.8333, 1.0, 0.4734], ["N", 0.6667, 0.1667, 0.4734], ["N", 0.8333, 0.5, 0.4734], ["N", 0.0, 0.8333, 0.4734], ["N", 1.0, 0.3333, 0.4734], ["Ga", 0.1667, 0.6667, 0.4317], ["Ga", 0.3333, 1.0, 0.4317], ["Ga", 0.1667, 0.1667, 0.4317], ["Ga", 0.3333, 0.5, 0.4317], ["Ga", 0.5, 0.8333, 0.4317], ["Ga", 0.5, 0.3333, 0.4317], ["Ga", 0.6667, 0.6667, 0.4317], ["Ga", 0.8333, 1.0, 0.4317], ["Ga", 0.6667, 0.1667, 0.4317], ["Ga", 0.8333, 0.5, 0.4317], ["Ga", 0.0, 0.8333, 0.4317], ["Ga", 1.0, 0.3333, 0.4317], ["N", 0.0, 0.5, 0.4181], ["N", 0.1667, 0.8333, 0.4181], ["N", 0.0, 0.0, 0.4181], ["N", 0.1667, 0.3333, 0.4181], ["N", 0.3333, 0.6667, 0.4181], ["N", 0.3333, 0.1667, 0.4181], ["N", 0.5, 0.5, 0.4181], ["N", 0.6667, 0.8333, 0.4181], ["N", 0.5, 0.0, 0.4181], ["N", 0.6667, 0.3333, 0.4181], ["N", 0.8333, 0.6667, 0.4181], ["N", 0.8333, 0.1667, 0.4181], ["Ga", 0.0, 0.5, 0.3764], ["Ga", 0.1667, 0.8333, 0.3764], ["Ga", 0.0, 0.0, 0.3764], ["Ga", 0.1667, 0.3333, 0.3764], ["Ga", 0.3333, 0.6667, 0.3764], ["Ga", 0.3333, 0.1667, 0.3764], ["Ga", 0.5, 0.5, 0.3764], ["Ga", 0.6667, 0.8333, 0.3764], ["Ga", 0.5, 0.0, 0.3764], ["Ga", 0.6667, 0.3333, 0.3764], ["Ga", 0.8333, 0.6667, 0.3764], ["Ga", 0.8333, 0.1667, 0.3764], ["N", 0.1667, 0.6667, 0.3628], ["N", 0.3333, 1.0, 0.3628], ["N", 0.1667, 0.1667, 0.3628], ["N", 0.3333, 0.5, 0.3628], ["N", 0.5, 0.8333, 0.3628], ["N", 0.5, 0.3333, 0.3628], ["N", 0.6667, 0.6667, 0.3628], ["N", 0.8333, 1.0, 0.3628], ["N", 0.6667, 0.1667, 0.3628], ["N", 0.8333, 0.5, 0.3628], ["N", 0.0, 0.8333, 0.3628], ["N", 1.0, 0.3333, 0.3628], ["H", 0.3333, 1.0, 0.341], ["H", 0.1667, 0.1667, 0.341], ["H", 0.3333, 0.5, 0.341], ["H", 0.5, 0.8333, 0.341], ["H", 0.6667, 0.6667, 0.341], ["H", 0.6667, 0.1667, 0.341], ["H", 0.8333, 0.5, 0.341], ["H", 0.0, 0.8333, 0.341], ["H", 1.0, 0.3333, 0.341], ["Ga", 0.0007, 0.5007, 0.9997], ["Ga", 0.1669, 0.8321, 0.0005], ["Ga", 0.9988, 0.9982, 0.0002], ["Ga", 0.1645, 0.3309, 0.9986], ["Ga", 0.3296, 0.6635, 0.0007], ["Ga", 0.3324, 0.1614, 0.9998], ["Ga", 0.4964, 0.4956, 0.9992], ["Ga", 0.666, 0.8288, 0.9996], ["Ga", 0.4987, 0.9971, 0.0008], ["Ga", 0.6639, 0.3277, 0.0003], ["Ga", 0.8315, 0.6643, 0.0], ["Ga", 0.8284, 0.1631, 0.0004], ["N", 0.1652, 0.6656, 0.0143], ["N", 0.3328, 0.9968, 0.0144], ["N", 0.1668, 0.1657, 0.013], ["N", 0.3303, 0.4963, 0.0132], ["N", 0.4989, 0.8298, 0.0135], ["N", 0.4984, 0.3304, 0.0133], ["N", 0.6641, 0.6614, 0.0135], ["N", 0.8315, 0.9978, 0.0135], ["N", 0.6644, 0.1633, 0.0144], ["N", 0.8314, 0.4968, 0.0131], ["N", 0.9987, 0.8313, 0.0134], ["N", 0.9977, 0.3313, 0.0128], ["Ga", 0.1665, 0.6667, 0.0555], ["Ga", 0.3334, 0.9997, 0.0555], ["Ga", 0.167, 0.167, 0.0548], ["Ga", 0.3329, 0.4992, 0.0549], ["Ga", 0.5, 0.8329, 0.0551], ["Ga", 0.4998, 0.3331, 0.0549], ["Ga", 0.6662, 0.6658, 0.055], ["Ga", 0.833, 0.9996, 0.0551], ["Ga", 0.6664, 0.1663, 0.0556], ["Ga", 0.8332, 0.4997, 0.0549], ["Ga", 0.9999, 0.8331, 0.0551], ["Ga", 0.0, 0.3333, 0.0548], ["N", 0.0, 0.5, 0.069], ["N", 0.1667, 0.8333, 0.069], ["N", 0.0, 0.0, 0.069], ["N", 0.1667, 0.3333, 0.069], ["N", 0.3333, 0.6667, 0.069], ["N", 0.3333, 0.1667, 0.069], ["N", 0.5, 0.5, 0.069], ["N", 0.6667, 0.8333, 0.069], ["N", 0.5, 0.0, 0.069], ["N", 0.6667, 0.3333, 0.069], ["N", 0.8333, 0.6667, 0.069], ["N", 0.8333, 0.1667, 0.069], ["Ga", 0.0, 0.5, 0.1107], ["Ga", 0.1667, 0.8333, 0.1107], ["Ga", 0.0, 0.0, 0.1107], ["Ga", 0.1667, 0.3333, 0.1107], ["Ga", 0.3333, 0.6667, 0.1107], ["Ga", 0.3333, 0.1667, 0.1107], ["Ga", 0.5, 0.5, 0.1107], ["Ga", 0.6667, 0.8333, 0.1107], ["Ga", 0.5, 0.0, 0.1107], ["Ga", 0.6667, 0.3333, 0.1107], ["Ga", 0.8333, 0.6667, 0.1107], ["Ga", 0.8333, 0.1667, 0.1107], ["N", 0.1667, 0.6667, 0.1243], ["N", 0.3333, 1.0, 0.1243], ["N", 0.1667, 0.1667, 0.1243], ["N", 0.3333, 0.5, 0.1243], ["N", 0.5, 0.8333, 0.1243], ["N", 0.5, 0.3333, 0.1243], ["N", 0.6667, 0.6667, 0.1243], ["N", 0.8333, 1.0, 0.1243], ["N", 0.6667, 0.1667, 0.1243], ["N", 0.8333, 0.5, 0.1243], ["N", 0.0, 0.8333, 0.1243], ["N", 1.0, 0.3333, 0.1243], ["Ga", 0.1667, 0.6667, 0.166], ["Ga", 0.3333, 1.0, 0.166], ["Ga", 0.1667, 0.1667, 0.166], ["Ga", 0.3333, 0.5, 0.166], ["Ga", 0.5, 0.8333, 0.166], ["Ga", 0.5, 0.3333, 0.166], ["Ga", 0.6667, 0.6667, 0.166], ["Ga", 0.8333, 1.0, 0.166], ["Ga", 0.6667, 0.1667, 0.166], ["Ga", 0.8333, 0.5, 0.166], ["Ga", 0.0, 0.8333, 0.166], ["Ga", 1.0, 0.3333, 0.166], ["N", 0.0, 0.5, 0.1796], ["N", 0.1667, 0.8333, 0.1796], ["N", 0.0, 0.0, 0.1796], ["N", 0.1667, 0.3333, 0.1796], ["N", 0.3333, 0.6667, 0.1796], ["N", 0.3333, 0.1667, 0.1796], ["N", 0.5, 0.5, 0.1796], ["N", 0.6667, 0.8333, 0.1796], ["N", 0.5, 0.0, 0.1796], ["N", 0.6667, 0.3333, 0.1796], ["N", 0.8333, 0.6667, 0.1796], ["N", 0.8333, 0.1667, 0.1796], ["Ga", 0.0, 0.5, 0.2213], ["Ga", 0.1667, 0.8333, 0.2213], ["Ga", 0.0, 0.0, 0.2213], ["Ga", 0.1667, 0.3333, 0.2213], ["Ga", 0.3333, 0.6667, 0.2213], ["Ga", 0.3333, 0.1667, 0.2213], ["Ga", 0.5, 0.5, 0.2213], ["Ga", 0.6667, 0.8333, 0.2213], ["Ga", 0.5, 0.0, 0.2213], ["Ga", 0.6667, 0.3333, 0.2213], ["Ga", 0.8333, 0.6667, 0.2213], ["Ga", 0.8333, 0.1667, 0.2213], ["N", 0.1667, 0.6667, 0.2349], ["N", 0.3333, 1.0, 0.2349], ["N", 0.1667, 0.1667, 0.2349], ["N", 0.3333, 0.5, 0.2349], ["N", 0.5, 0.8333, 0.2349], ["N", 0.5, 0.3333, 0.2349], ["N", 0.6667, 0.6667, 0.2349], ["N", 0.8333, 1.0, 0.2349], ["N", 0.6667, 0.1667, 0.2349], ["N", 0.8333, 0.5, 0.2349], ["N", 0.0, 0.8333, 0.2349], ["N", 1.0, 0.3333, 0.2349], ["H", 0.3333, 1.0, 0.2567], ["H", 0.1667, 0.1667, 0.2567], ["H", 0.3333, 0.5, 0.2567], ["H", 0.5, 0.8333, 0.2567], ["H", 0.6667, 0.6667, 0.2567], ["H", 0.6667, 0.1667, 0.2567], ["H", 0.8333, 0.5, 0.2567], ["H", 0.0, 0.8333, 0.2567], ["H", 1.0, 0.3333, 0.2567], ["O", 0.3648, 0.9972, 0.7003], ["O", 0.82, 0.5502, 0.6943], ["O", 0.5749, 0.153, 0.7981], ["O", 0.9683, 0.3328, 0.8467], ["O", 0.0123, 0.5306, 0.9608], ["O", 0.2638, 0.9476, 0.8019], ["In", 0.4556, 0.1533, 0.8351], ["O", 0.9312, 0.037, 0.8346], ["O", 0.2546, 0.1551, 0.8447], ["O", 0.834, 0.6666, 0.9602], ["In", 0.4872, 0.3155, 0.9343], ["O", 0.9905, 0.8611, 0.7988], ["In", 0.9768, 0.1884, 0.7792], ["O", 0.9892, 0.1081, 0.8978], ["O", 0.5809, 0.3239, 0.7481], ["In", 0.4956, 0.2043, 0.7113], ["In", 0.3385, 0.8623, 0.6597], ["O", 0.6716, 0.8241, 0.6384], ["In", 0.3122, 0.4735, 0.9308], ["In", 0.1184, 0.5036, 0.828], ["In", 0.5011, 0.8208, 0.938], ["O", 0.5084, 0.9538, 0.7444], ["O", 0.9742, 0.4785, 0.7414], ["O", 0.0368, 0.9093, 0.8609], ["Ti", 0.3746, 0.8548, 0.7202], ["O", 0.0055, 0.5218, 0.6375], ["O", 0.1613, 0.328, 0.6369], ["O", 0.0114, 0.3237, 0.6847], ["O", 0.316, 0.4761, 0.6821], ["In", 0.1588, 0.5127, 0.6625], ["O", 0.1687, 0.5287, 0.913], ["Ti", 0.3315, 0.9917, 0.9362], ["O", 0.3265, 0.1981, 0.6351], ["O", 0.0178, 0.6732, 0.9146], ["O", 0.1516, 0.3252, 0.9589], ["O", 0.4913, 0.499, 0.6384], ["In", 0.98, 0.1576, 0.9394], ["O", 0.8324, 0.6763, 0.6376], ["In", 0.8345, 0.4915, 0.9367], ["In", 0.185, 0.133, 0.887], ["O", 0.3488, 0.1423, 0.9614], ["O", 0.9399, 0.7732, 0.7447], ["O", 0.5054, 0.9974, 0.9612], ["In", 0.9997, 0.844, 0.9365], ["O", 0.1715, 0.8503, 0.6363], ["Ti", 0.3271, 0.3164, 0.6603], ["O", 0.3137, 0.6575, 0.9613], ["O", 0.3146, 0.518, 0.8387], ["O", 0.0929, 0.4045, 0.7874], ["In", 0.0267, 0.7253, 0.8719], ["In", 0.3129, 0.3487, 0.8173], ["O", 0.9944, 0.9997, 0.9609], ["In", 0.8785, 0.2866, 0.7205], ["Ti", 0.0009, 0.1718, 0.662], ["In", 0.4957, 0.6722, 0.6658], ["O", 0.1756, 0.8427, 0.961], ["O", 0.8356, 0.7999, 0.9068], ["In", 0.8415, 0.9255, 0.8732], ["O", 0.8588, 0.0238, 0.6816], ["In", 0.6659, 0.4975, 0.6608], ["O", 0.4612, 0.8279, 0.807], ["O", 0.6662, 0.3112, 0.9607], ["In", 0.8012, 0.7921, 0.7767], ["Ti", 0.2952, 0.8242, 0.8203], ["O", 0.455, 0.8061, 0.6908], ["In", 0.6613, 0.6575, 0.932], ["Ti", 0.692, 0.302, 0.7755], ["Ti", 0.8206, 0.6935, 0.7129], ["Ti", 0.1996, 0.3399, 0.7165], ["In", 0.4972, 0.4688, 0.7524], ["O", 0.2196, 0.7498, 0.7434], ["O", 0.6767, 0.3424, 0.6366], ["O", 0.3239, 0.3106, 0.9093], ["Ti", 0.1687, 0.6536, 0.9349], ["O", 0.6827, 0.6954, 0.6844], ["O", 0.4824, 0.4796, 0.9597], ["O", 0.4852, 0.3416, 0.6829], ["O", 0.6888, 0.2159, 0.6985], ["O", 0.8117, 0.1554, 0.9605], ["O", 0.2447, 0.506, 0.7352], ["In", 0.6902, 0.18, 0.6559], ["O", 0.4396, 0.5147, 0.7896], ["O", 0.3289, 0.3077, 0.732], ["O", 0.0287, 0.2276, 0.7354], ["O", 0.6748, 0.6539, 0.7428], ["O", 0.1677, 0.204, 0.6828], ["O", 0.3279, 0.8317, 0.919], ["O", 0.5072, 0.3579, 0.8284], ["O", 0.3398, 0.6771, 0.6374], ["O", 0.5125, 0.015, 0.6375], ["O", 0.172, 0.6925, 0.6833], ["O", 0.632, 0.8504, 0.858], ["Ti", 0.1364, 0.5463, 0.7585], ["O", 0.9762, 0.0055, 0.6373], ["In", 0.8232, 0.3411, 0.8699], ["O", 0.1433, 0.1719, 0.7974], ["In", 0.1075, 0.8076, 0.7711], ["O", 0.4856, 0.6534, 0.914], ["O", 0.702, 0.6975, 0.8162], ["O", 0.1568, 0.6634, 0.7941], ["O", 0.6308, 0.1807, 0.8589], ["O", 0.6565, 0.8097, 0.9609], ["In", 0.5554, 0.9761, 0.873], ["In", 0.5105, 0.6835, 0.826], ["In", 0.0065, 0.6924, 0.6619], ["O", 0.191, 0.9846, 0.9134], ["O", 0.8029, 0.3049, 0.9138], ["O", 0.783, 0.4599, 0.7942], ["O", 0.6503, 0.006, 0.9127], ["O", 0.1691, 0.6977, 0.8482], ["O", 0.4958, 0.1341, 0.9175], ["In", 0.7084, 0.522, 0.8282], ["O", 0.9461, 0.8274, 0.6864], ["O", 0.8573, 0.181, 0.6364], ["Ti", 0.0698, 0.0143, 0.824], ["O", 0.3818, 0.9505, 0.8512], ["In", 0.6161, 0.9952, 0.7813], ["Ti", 0.668, 0.1554, 0.9354], ["Ti", 0.833, 0.8694, 0.6621], ["O", 0.7949, 0.9789, 0.7783], ["O", 0.7883, 0.2133, 0.7629], ["O", 0.6639, 0.4808, 0.9153], ["O", 0.8467, 0.5396, 0.8591]]}, "definitions": "The barrier for holes is the channel's valence edge less the insulator's, and that for electrons is the insulator's conduction edge less the channel's. By our own rule, the glass's valence edge passes over one filled level for every 20 anions, which in oxides usually puts it 0.2 to 0.7 eV under the highest, and with nitrogen can put it further. Its conduction edge passes over up to as many empty levels that are spread over fewer than ten atoms.", "run_times": ["r²SCAN and HSE06 on the channel's crystal (4 atoms): 11 s on 16 vCPUs (Intel Xeon).", "melt, quench and vibrations of the glass with PET-MAD, 6 runs (114 atoms): 1,608 to 2,922 s each on 4 vCPUs (AMD EPYC, Intel Xeon).", "r²SCAN relaxation of the glass in the DFT code, 6 runs (114 atoms): 262 to 987 s each on 16 vCPUs (AMD EPYC, Intel Xeon).", "levels of the glass in the DFT code, once with HSE06 and twice with dielectric-dependent PBE0, 6 runs (114 atoms): 445 to 1,328 s each on 16 vCPUs (AMD EPYC, Intel Xeon).", "melt and quench of the insulator on the channel with PET-MAD, 10 runs (291 atoms): 790 to 1,537 s each on 16 vCPUs (AMD EPYC, Intel Xeon).", "r²SCAN relaxation of the stack in the DFT code, 10 runs (381 atoms): 541 to 957 s each on 16 vCPUs (AMD EPYC, Intel Xeon)."]}